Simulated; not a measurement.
{"formula": "Fr2PuO2Br4", "space_group": "P2_1/c", "property": "magnetic ground state among collinear orders", "method": {"name": "r²SCAN+U (U = 1 eV on Pu)", "program": "dft", "known_error": "Our tests don't give its error for the magnetic order of a compound of Np or Pu, and it can choose the wrong order, or give one to a crystal that really has none."}, "notes": ["The moments are spins alone, and a site's is that within a sphere whose radius is about 0.4 of its atom's shortest bond.", "The values with spin–orbit coupling rest on a further run, with no atom moved and the spins started along c. All the others leave it out. A small change in an actinide's spin doesn't show that the coupling matters little.", "Nearly all the compounds of Fr from which the hull is built are copies of like elements' compounds, so a missing competing phase is likelier than usual.", "The moments on plutonium are the spins alone, without the orbital moment, which opposes the spin and is usually as large or larger. The real moments on plutonium, and their order, may be quite different, or they may vanish.", "This is the lowest state found from seven collinear starts."], "caution": "Some of these results are doubtful; see the notes after them.", "structure": {"cell": {"a": 6.521, "b": 9.986, "c": 10.248, "beta": 105.07}, "sites": [["Fr", "4e", 0.3176, 0.1139, 0.6577], ["Pu", "2a", 0, 0, 0], ["O", "4e", 0.1968, 0.0993, 0.9631], ["Br", "4e", 0.1596, 0.0603, 0.278], ["Br", "4e", 0.2581, 0.7316, 0.5275]], "relaxed_in": "r²SCAN+U (U = 1 eV on Pu)", "starting_structure": "a guess, made by putting other elements into another crystal's structure, with its cell estimated from like compounds, by learned potentials and a fit to DFT's volumes"}, "values": {"magnetic_order": "ferromagnetic", "kind_of_order_is_decided_in_this_method": false, "net_moment_μB_per_formula_unit": 2.0, "magnetisation_T": 0.072, "site_moments_μB": {"Pu": 1.66, "O": -0.11}, "with_spin_orbit": {"sizes_of_spin_moments_μB": {"Pu": 1.51}, "net_spin_moment_μB_per_formula_unit": 1.86}, "without_it_on_the_same_k_points": {"sizes_of_spin_moments_μB": {"Pu": 1.66}, "net_spin_moment_μB_per_formula_unit": 2.0}}, "ground_state": {"method": "r²SCAN+U", "program": "dft", "energy_above_hull_meV_per_atom": 89}, "notes_on_the_results": {"notes": ["The lowest orders that were compared lie within 1 meV per magnetic atom of each other, so in this method the crystal would order only below about 10 K, if at all, unless other pairs of spins couple more strongly.", "The magnetic order is undecided, since the lowest states are too close to rank with confidence. One of them has opposed spins and no net moment, and the values are for another.", "The electrons with a U may settle in several states, and this is the lowest that a search found in this cell."]}}